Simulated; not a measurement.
{"formula": "Nb3SI3Br4", "space_group": "P3m1", "property": "effective masses", "method": {"name": "r²SCAN+rVV10 without spin–orbit coupling or phonons, as the bare bands' conductivity masses, averaged over each edge's carriers at 300 K", "program": "The DFT code and BoltzTraP2 26.3.1", "known_error": "We have no test on bands as narrow as its holes', whose masses depend strongly on the functional, and whose real carriers often hop as small polarons, while in our tests the electrons' masses of 12 semiconductors were 8% off HSE06's."}, "notes": ["A carrier's mass is the harmonic mean over directions.", "The distance to the next band is the least at one k-point, among the states within 0.1 eV of the edge.", "Spin–orbit coupling on its heavy atoms can change the masses markedly.", "Coordinates of k are in the reciprocal axes of the conventional cell."], "caution": "The crystal's structure or ground state is in some doubt; see the notes after the results.", "structure": {"cell": {"a": 7.358, "c": 6.541}, "sites": [["Nb", "3d", 0.1311, 0.8689, 0], ["S", "1a", 0, 0, 0.2621], ["I", "3d", 0.5025, 0.4975, 0.2458], ["Br", "1b", "1/3", "2/3", 0.797], ["Br", "3d", 0.8332, 0.1668, 0.7433]], "relaxed_in": "r²SCAN+rVV10", "starting_structure": "a calculated one, made by putting other elements into a structure from the Materials Project or the Crystallography Open Database and relaxing it with the learned potential PET-OMat"}, "values": {"electron_mass_mₑ": 2.5, "electron_masses_by_direction_mₑ": {"in the ab plane": 4.9, "along c": 1.2}, "electron_density_of_states_mass_mₑ": 4.2, "effective_density_of_conduction_states_at_300_K_per_cm3": 2.2e+20, "conduction_bottom_at": "Γ", "distance_to_the_next_conduction_band_eV": 0.77, "hole_mass_mₑ": 7.1, "hole_masses_by_direction_mₑ": {"in the ab plane": 6.3, "along c": 9.5}, "hole_density_of_states_mass_mₑ": 17, "effective_density_of_valence_states_at_300_K_per_cm3": 1.7e+21, "valence_top_at": "near k = (0.12, 0.12, 0)", "distance_to_the_next_valence_band_eV": 0.0}, "ground_state": {"method": "r²SCAN+rVV10", "program": "dft", "energy_above_hull_meV_per_atom": 13, "magnetic_order": "none"}, "notes_on_the_results": {"notes": ["The valence band comes within 0.02 eV of its top at Γ too.", "The remaining notes are on the crystal's structure and ground state.", "At its size, the gap in r²SCAN+rVV10 is typically 20 to 40% too narrow, by our tests, and can be under half the real one."]}, "run_times": {"this_property": ["r²SCAN+rVV10 single point with band energies, 5 runs (11 atoms, 5×5×5 k-mesh): from 8 s (bands at 27 k-points) to 32 s (bands at 320 k-points) on 16 vCPUs, summing to 96 s.", "r²SCAN+rVV10 single point with band energies, 2 runs (11 atoms, 5×5×5 k-mesh): 11 s (bands at 10 k-points) and 12 s (bands at 1 k-point) on 4 vCPUs (Intel Xeon).", "BoltzTraP2, band interpolation and Boltzmann transport (11 atoms, 5 bands, 422 irreducible k-points): 14 s on 4 vCPUs (AMD EPYC).", "Together these used 28 vCPU-minutes."]}}